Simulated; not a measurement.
{"formula": "Na4BaCu3F12", "space_group": "Im-3", "property": "relaxed structure and formation energy", "method": {"name": "r²SCAN+U (U = 3 eV on Cu)", "program": "dft", "known_error": "On oxides, oxysalts and halides of mono- and divalent Cu in our tests, each left out of the fit of its elements' energies, it missed measured formation enthalpies by 0.02 eV per atom on average. Its competing phases and elements may have used any of our builds. Put on one zero, their energies agreed within 0.13 meV per atom in nine of ten, but about one magnetic run in fifty ended in another state."}, "notes": ["A learned potential took the relaxation's first steps, and DFT finished it. No distortion of lower symmetry was looked for, except any that an order of spins or orbitals brings, so the crystal may be unstable against one.", "The hull is built from a list of measured and predicted phases of these elements, in the same method. Most of those were relaxed by a learned potential and then loosely by DFT, which in a few left the potential's cell as it was.", "The energies of the metals with a U, and of O₂, F₂ and Cl₂, each have a shift that is fitted to measured formation enthalpies.", "The formation energy is relative to bcc Na, bcc Ba, Cu's fitted energy and F₂'s fitted energy.", "In our tests on five chlorides and bromides, the gap in r²SCAN with a U was up to 1.5 eV too narrow. We have tested no fluoride, whose gap may be several eV too narrow.", "r²SCAN+U can choose the wrong magnetic order, or give one to a crystal that really has none."], "caution": "Some of these results are doubtful; see the notes after them.", "structure": {"cell": {"a": 8.019}, "sites": [["Na", "8c", 0.25, 0.25, 0.25], ["Ba", "2a", 0, 0, 0], ["Cu", "6b", 0, 0.5, 0.5], ["F", "24g", 0, 0.1581, 0.3236]], "relaxed_in": "r²SCAN+U (U = 3 eV on Cu)", "before_relaxation": {"source": "a calculated one from the Alexandria database", "space_group": "Im-3", "cell": {"a": 8.172}, "sites": [["Na", "8c", 0.25, 0.25, 0.25], ["Ba", "2a", 0, 0, 0], ["Cu", "6b", 0, 0.5, 0.5], ["F", "24g", 0, 0.1558, 0.3232]]}}, "values": {"formation_energy_eV_per_atom": -2.669, "energy_above_hull_meV_per_atom": 31, "band_gap_eV": 3.66, "gap_is_direct": false, "least_direct_gap_eV": 4.22, "density_g_per_cm3": 4.17, "volume_Å3_per_atom": 12.89, "magnetic_order": "ferromagnetic", "kind_of_order_is_decided_in_this_method": false, "net_moment_μB_per_formula_unit": 3.0, "dimensions_of_bonding": 3, "is_polar": false, "nearest_neighbours_Å": {"Cu–F": 1.9, "Na–F": 2.22, "Ba–F": 2.89}, "neighbours": {"Na": "6 F at 2.22 Å [NaF₆ octahedron]", "Ba": "12 F at 2.89 Å [BaF₁₂ icosahedron]", "Cu": "4 F at 1.90 Å [CuF₄ square, angles 84 to 96°]", "F": "1 Cu at 1.90 Å, 2 Na at 2.22 Å and 1 Ba at 2.89 Å"}, "shortest_distances_of_other_pairs_Å": {"Na–Ba": 3.47, "Na–Cu": 3.47}, "lowest_mixture_of_other_formulas": [{"formula": "Na2CuF4", "space_group": "P2_1/c", "share_of_atoms": 0.7, "formation_energy_eV_per_atom": -2.542, "structure_is_from": "the Materials Project"}, {"formula": "BaCuF4", "space_group": "Cmc2_1", "share_of_atoms": 0.3, "formation_energy_eV_per_atom": -3.07, "structure_is_from": "the Materials Project"}], "energy_above_that_mixture_meV_per_atom": 31}, "notes_on_the_results": {"notes": ["The lowest orders that were compared lie within 1 meV per magnetic atom of each other, so in this method the crystal would order only below about 10 K, if at all, unless other pairs of spins couple more strongly.", "Through its 6 F, Na shares faces with 2 Ba, and corners with 6 Na (Na–F–Na 130°) and 6 Cu. Through its 12 F, Ba shares faces with 8 Na, and edges with 6 Cu. Through its 4 F, Cu shares edges with 2 Ba, and corners with 8 Na.", "Another structure of this formula, one from the Materials Project in space group Ia-3, lies 27 meV per atom below the crystal. That structure has a formation energy of −2.696 eV per atom and 13.0 Å³ per atom, and is listed with 160 atoms in its primitive cell. On its own mesh of k-points, that structure's gap is 3.1 eV in r²SCAN+U (a full calculation may find another magnetic order, and a gap that differs by about 1 eV).", "The magnetic order is undecided, since the lowest states are too close to rank with confidence.", "Occupations of the d shells' natural orbitals, out of 1 for each spin, with U = 3 eV on Cu: Cu, majority 1.00 × 2, 0.99 × 2, 0.98 and minority 1.00 × 2, 0.99, 0.98, 0.24.", "The electrons with a U may settle in several states, and this is the lowest that a search found in this cell.", "The band gap runs from the top of the valence bands at H in the majority spin to the bottom of the conduction bands at N in the other. The least direct gap within one spin lies at a point near k = (0.33, 0, 0). Here k is in the reciprocal axes of the conventional cell."]}, "run_times": {"relaxation_and_ground_state": ["The learned potential PET-MAD, first guess at the structure, which DFT may not use (20 atoms): 21 s on 4 vCPUs (Intel Xeon).", "r²SCAN+U single point, 9 runs: from 7 s (20 atoms, 3×3×3 k-mesh, light settings) to 42 s (40 atoms, 16 k-points, spin-polarised, light settings) on 4 vCPUs (Intel Xeon), summing to 3.4 min.", "r²SCAN+U single point, 3 runs (spin-polarised): from 19 s (20 atoms, 6×6×6 k-mesh) to 31 s (40 atoms, 108 k-points) on 16 vCPUs (Intel Xeon), summing to 78 s.", "r²SCAN+U search for the lowest filling of the orbitals, 2 runs (20 atoms, 3×3×3 k-mesh, spin-polarised, light settings): 16 to 18 s each on 4 vCPUs (Intel Xeon).", "r²SCAN+U relaxation (20 atoms, 32 k-points, spin-polarised, 4 steps): 13 s on 16 vCPUs (Intel Xeon).", "r²SCAN+U single point with band energies, 2 runs (20 atoms, 6×6×6 k-mesh, spin-polarised): 16 s (bands at 21 k-points) and 24 s (bands at 22 k-points) on 16 vCPUs (Intel Xeon).", "Together these used 52 vCPU-minutes."]}}